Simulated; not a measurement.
{"formula": "CdO", "space_group": "P6_3mc", "property": "Seebeck coefficient against doping and temperature", "of": {"carriers": "holes"}, "method": {"name": "Boltzmann equation at a constant relaxation time, on HSE06's bands with spin–orbit coupling", "program": "The DFT code and BoltzTraP2 26.3.1", "known_error": "In our tests on five undoped semimetals at 300 K, it had the wrong sign in two, and missed the measured coefficients by 8 to 79 μV/K, while it gave another, Fe₂VAl, a false gap of about 1 eV. In later tests with the DFT code on ScAs and WSi₂, whose bands overlap by over 1 eV, it had the right signs, and missed their small coefficients by up to 7 μV/K. In our tests on 16 doped crystals with gaps under 1 eV in r²SCAN, it missed 66 measured coefficients by 20 μV/K in the median, and nine in ten by under 70. Our tests had bands that were fitted to HSE06's levels at fewer k-points. Our checks add no k-points between the lines that a note describes, so a value can occasionally be off by several times what they show, above all where many bands cross near an edge, as in a supercell."}, "notes": ["Each mass is that of one parabolic band with as many holes and the same conductivity or Seebeck coefficient. Those are of the holes alone, and count the undoped crystal's own among them.", "The values without an axis are for grains of all orientations side by side.", "While one sign of carrier conducts, the coefficient depends on how the relaxation time changes with energy, and not on its length. The second set of values has scattering in proportion to the density of states, which in doped crystals missed measurements by more, nearly always falling short, and sometimes had the wrong sign.", "Doping only moves the Fermi level in the static crystal's bands, which is crude at 10²¹ per cm³. Phonon drag and polarons are left out, and whether the crystal can be so doped or so heated isn't calculated.", "The remaining notes are on the crystal's structure and ground state.", "The gap of an oxide of Zn, Cd, In or tetravalent Sn in r²SCAN is often half the real one."], "caution": "Some of these results are doubtful; see the notes after them.", "structure": {"cell": {"a": 3.608, "c": 11.568}, "sites": [["Cd", "2a", 0, 0, 0], ["Cd", "2b", "1/3", "2/3", 0.2503], ["O", "2a", 0, 0, 0.1909], ["O", "2b", "1/3", "2/3", 0.4404]], "relaxed_in": "r²SCAN", "starting_structure": "a calculated one from the Alexandria database"}, "values": {"net_doping_per_cm3": [1e+18, 1e+19, 1e+20, 1e+21], "seebeck_coefficient_microvolt_per_K": {"300 K": [629, 432, 244, 93], "600 K": [732, 534, 338, 159], "900 K": [613, 590, 395, 207]}, "seebeck_coefficient_with_scattering_by_density_of_states_microvolt_per_K": {"300 K": [534, 339, 168, 58], "600 K": [653, 462, 270, 110], "900 K": [-598, 394, 329, 152]}, "seebeck_coefficient_by_axis_microvolt_per_K": {"a": {"300 K": [626, 429, 242, 94], "600 K": [733, 535, 340, 161], "900 K": [630, 593, 397, 210]}, "c": {"300 K": [638, 440, 248, null], "600 K": [729, 531, 334, null], "900 K": [566, null, null, null]}}, "conductivity_over_relaxation_time_1e18_per_ohm_m_s": {"300 K": [0.015, 0.15, 1.4, 13], "600 K": [0.013, 0.13, 1.3, 13], "900 K": [0.014, 0.13, 1.3, 12]}, "conductivity_over_relaxation_time_by_axis_1e18_per_ohm_m_s": {"a": {"300 K": [0.016, 0.16, 1.6, 15], "600 K": [0.015, 0.15, 1.5, 14], "900 K": [0.016, 0.14, 1.4, 14]}, "c": {"300 K": [0.011, 0.11, 1.1, null], "600 K": [0.011, 0.11, 1.1, null], "900 K": [0.011, null, null, null]}}, "undoped_seebeck_coefficient_microvolt_per_K": {"600 K": -714, "900 K": -471}, "undoped_seebeck_coefficient_with_scattering_by_density_of_states_microvolt_per_K": {"600 K": -831, "900 K": -538}, "undoped_seebeck_coefficient_by_axis_microvolt_per_K": {"a": {"600 K": -699, "900 K": -458}, "c": {"600 K": -746, "900 K": -498}}, "undoped_conductivity_over_relaxation_time_1e18_per_ohm_m_s": {"600 K": 0.00032, "900 K": 0.016}, "undoped_conductivity_over_relaxation_time_by_axis_1e18_per_ohm_m_s": {"a": {"600 K": 0.00032, "900 K": 0.017}, "c": {"600 K": 0.00031, "900 K": 0.016}}, "undoped_carriers_of_each_sign_per_cm3": {"600 K": 1900000000000000.0, "900 K": 1.1e+17}, "fermi_level_below_the_valence_band_top_eV": {"300 K": [-0.11, -0.05, 0.01, 0.12], "600 K": [-0.3, -0.18, -0.05, 0.1], "900 K": [-0.5, -0.32, -0.14, 0.06]}, "conductivity_mass_in_electron_masses": {"300 K": [1.9, 1.9, 2.0, 2.1], "600 K": [2.1, 2.1, 2.1, 2.2], "900 K": [2.2, 2.2, 2.2, 2.3]}, "seebeck_mass_in_electron_masses": {"300 K": [2.9, 2.9, 3.0, 3.3], "600 K": [3.2, 3.2, 3.2, 3.3], "900 K": [3.3, 3.3, 3.3, 3.4]}, "highest_power_factor_over_relaxation_time_1e10_W_per_m_K2_s": {"300 K": 12, "600 K": 32, "900 K": 52}, "doping_at_that_power_factor_per_cm3": {"300 K": 6e+20, "600 K": 1e+21, "900 K": 1e+21}, "seebeck_coefficient_at_that_power_factor_microvolt_per_K": {"300 K": 124, "600 K": 159, "900 K": 207}, "gap_of_these_bands_eV": 1.03}, "ground_state": {"method": "r²SCAN", "program": "dft", "energy_above_hull_meV_per_atom": 87, "magnetic_order": "none"}, "notes_on_the_results": {"notes": ["HSE06's levels were calculated at every k-point. A rough fit to them, from r²SCAN's bands, served only to choose the first of those k-points.", "The bands have a gap of 1.03 eV, against a gap of 0.08 eV in r²SCAN with spin–orbit coupling.", "Within 0.3 eV of their top, the valence bands have maxima at Γ (one valley), at Γ (one valley, 0.03 eV lower), at Γ (one valley, 0.06 eV lower) and at A (one valley, shared by 2 bands, 0.13 eV lower). Valleys with a barrier of under 15 meV between them count as one. Where two bands cross, the interpolation can make the crossing look like a valley.", "The sums count the calculated bands' states within 1.2 eV of the band edges, with BoltzTraP2's limit on the Fermi function's argument (fd._FD_XMAX) set to 60. For the second set, our script finds the mean squared velocity at each energy in bins of 0.005 meV, on up to eight randomly shifted k-meshes.", "BoltzTraP2 interpolated the bands from 147 k-points that symmetry leaves distinct, and misses further points near the edges by about 3 meV. The crystal's lattice planes lie up to 11.6 Å apart, so each k-point near a band edge was put on a line of 16 across the zone, at right angles to those planes. As a check, the sums were repeated with lines of half as many, and with a Fourier series that is smoother from one line to the next, each time with other random shifts. That changes the given tables of Seebeck coefficients and conductivities by 5% or less, with a coefficient's size taken as at least 86 μV/K and at most 500. Any that it changes by over 5%, or doesn't give, is null, as is an axis's coefficient wherever its conductivity is. So is any mass or power factor that rests on one, or itself changes by over 10%, or whose best doping isn't settled.", "The undoped crystal's own electrons and holes change the coefficient by 10 μV/K or more up to 10¹⁸ per cm³ at 900 K, and the second set's often at heavier doping and lower temperature too. Those values hang on the gap, and on giving electrons and holes the same relaxation time.", "The undoped values hang on the gap, and the coefficient above all on the assumption that electrons and holes have the same relaxation time. At 600 K they hold only for a perfect crystal, since a real one's defects can outnumber so few carriers. At 300 K so few carriers cross the gap that they aren't given.", "The highest power factor is sought among the dopings of 10¹⁷ to 10²¹ per cm³ that give the coefficient the carriers' own sign, and leave the Fermi level within 0.5 eV of the gap. At 600 and 900 K it is still rising at one of those limits.", "The remaining notes are on the crystal's structure and ground state.", "The crystal lies 87 meV per atom above another structure of this formula, a measured one (COD 9006671) in space group Fm-3m."]}, "run_times": {"this_property": ["r²SCAN+SOC single point with band energies, 2 runs (8 atoms, 192 k-points): 8 s (bands at 33 k-points) and 19 s (bands at 42 k-points) on 16 vCPUs.", "r²SCAN+SOC single point with band energies, 5 runs (8 atoms, 192 k-points): from 30 s (bands at 1 k-point) to 51 s (bands at 3 k-points) on 4 vCPUs (Intel Xeon), summing to 3.0 min.", "Gaussian-process model of a hybrid's correction to the bands, 4 runs: 1 to 2 s each on 4 vCPUs (AMD EPYC), summing to 7 s.", "HSE06+SOC single point with band energies, 3 runs (8 atoms, 50 k-points, light settings): from 2.1 min (bands at 12 k-points) to 2.4 min (bands at 18 k-points) on 16 vCPUs (Intel Xeon), summing to 6.8 min.", "HSE06+SOC single point with band energies, 3 runs (8 atoms, 50 k-points, light settings): from 79 s (bands at 7 k-points) to 13 min (bands at 75 k-points) on 16 vCPUs (Intel Xeon), summing to 20 min.", "BoltzTraP2, band interpolation and Boltzmann transport, 3 runs (8 atoms, 24 bands): from 43 s (95 irreducible k-points) to 47 s (147 irreducible k-points) on 4 vCPUs (Intel Xeon), summing to 2.3 min.", "BoltzTraP2, band interpolation and search for valleys (8 atoms, 24 bands, 62 irreducible k-points): 6 s on 4 vCPUs (Intel Xeon).", "Together these used 7.7 vCPU-hours."]}}